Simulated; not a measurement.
{"formula": "BaSn2Te3", "space_group": "P-3m1", "property": "lattice thermal conductivity", "of": {"temperature_K": 600}, "method": {"name": "the phonons' Boltzmann equation with three-phonon, four-phonon and isotope scattering, and wave-like tunnelling between branches, on forces from r²SCAN+rVV10", "program": "The DFT code, phono3py 4.13 and FourPhonon 1.3, with our own scripts for the force constants", "known_error": "In our tests near 300 K, some in PBEsol, crystals that were too anharmonic for this method or had imaginary modes came out at 0.3 to 4 times the measured value."}, "notes": ["The crystal is taken as perfectly ordered, and any mixing of its elements on one kind of site, as in a solid solution, would usually lower the conductivity, and greatly if their masses differ widely.", "An element's sites are numbered in the order in which the structure lists them.", "Wavevectors q are in the reciprocal axes of the conventional cell.", "The values leave out spin–orbit coupling.", "The remaining notes are on the crystal's structure and ground state.", "Without spin–orbit coupling, a narrow gap in r²SCAN+rVV10 of a compound of Sb, Te, Hg or Tl can be too wide as well as too narrow.", "With spin–orbit coupling a gap in r²SCAN+rVV10 is usually too narrow, so it needn't be nearer the real one than the gap without."], "caution": "Some of these results are doubtful; see the notes after them.", "values": {"conductivity_W_per_m_K": null}, "structure": {"cell": {"a": 4.63, "c": 11.501}, "sites": [["Ba", "1a", 0, 0, 0], ["Sn", "2d", "1/3", "2/3", 0.3456], ["Te", "1b", 0, 0, 0.5], ["Te", "2d", "1/3", "2/3", 0.8107]], "relaxed_in": "r²SCAN+rVV10", "starting_structure": "a calculated one from the Open Quantum Materials Database"}, "ground_state": {"method": "r²SCAN+rVV10", "program": "dft", "energy_above_hull_meV_per_atom": 62, "magnetic_order": "none"}, "notes_on_the_results": {"notes": ["The conductivity isn't settled, since in displacements as large as thermal motion's at 600 K the cubic forces are 35.8% of the harmonic ones, and we trust force constants of the lattice at rest only up to 30%. The fitted force constants give no imaginary phonon.", "Its phonons' widths are on average 27.6% of their frequencies, counting none as over 100%, where we trust this perturbation theory only up to 8%. Without four-phonon scattering, whose calculated rates are unsure once they are so high, the mean width would be 16.2%. The solution itself came to 0.45 W/(m K), as a mean over directions. That and the figures below may be far off, and count as no values. In our tests, crystals that were too anharmonic mostly came out at 0.4 to 0.9 times their measured conductivities, but CuI at 4 times. The force constants were fitted to the forces in 124 randomly displaced supercells, with Born charges found by perturbation theory with r²SCAN.", "By direction, the solution came to 0.47 W/(m K) in the plane of a and b, and 0.42 along c.", "The heat capacity is 1.16 MJ/(m³ K). In displacements as large as classical thermal motion's, the cubic forces are 36% of the harmonic ones. The strongest bonds set that figure, which says little of a loosely held atom. Over all the modes, most of which carry little heat, the phonons' widths are on average 27.6% of their frequencies, and would be 16.2% without four-phonon scattering. Four-phonon collisions make 37% of the scattering of those that carry the heat.", "Half of the heat is carried by phonons below 38 cm⁻¹, and nine tenths below 93, in a spectrum that reaches 143. Half is carried by free paths of over 1.1 nm, in modes that hold 3.2% of the heat capacity. Half is carried by phonons that are faster than 1.5 km/s, and half by those that live longer than 0.77 ps. These medians follow whichever modes still carry the heat, so more scattering can raise them.", "By frequency, in steps of 20 cm⁻¹ from zero, the shares of the heat are 27, 24, 13, 19, 9 and 6%, with 2% above 120. By branch, counted from the lowest at each wavevector, the first 6 carry 20, 20, 14, 3, 4 and 3%, and the other 12 together 37%.", "These are the 8 modes with the largest shares of the heat on this mesh of 2,023 wavevectors, each with its number of equivalent wavevectors, its frequency, speed and lifetime, and their joint share: branch 2 at q = (1/17, 0, 0), ×6, 11 cm⁻¹, 2.9 km/s, 9.7 ps, 4.8%; branch 3 at q = (1/17, 0, 0), ×6, 17 cm⁻¹, 3.9 km/s, 4.3 ps, 3.8%; branch 1 at q = (0, 1/17, 1/7), ×6, 12 cm⁻¹, 2.4 km/s, 7.9 ps, 2.3%; branch 1 at q = (1/17, 0, 1/7), ×6, 10 cm⁻¹, 1.6 km/s, 15 ps, 1.8%; branch 3 at q = (0, 0, 1/7), ×2, 14 cm⁻¹, 3.3 km/s, 8.1 ps, 1.6%; branch 2 at q = (1/17, 1/17, 1/7), ×12, 19 cm⁻¹, 2.7 km/s, 2.5 ps, 1.5%; branch 1 at q = (1/17, 0, 0), ×6, 10 cm⁻¹, 2.1 km/s, 5.6 ps, 1.5%; branch 3 at q = (0, 1/17, 1/7), ×6, 22 cm⁻¹, 3.4 km/s, 2.5 ps, 1.4%. The modes nearest Γ also stand for the longer waves that the mesh misses, so their shares, and those of the lowest frequencies, depend on the mesh. The four-phonon rates are sampled at random, so the lifetime and share of a mode that is scattered mostly that way can be far off.", "It would be 30% higher without four-phonon scattering, the same with one isotope of each element, and 1% lower by relaxation times, which treat every collision as resisting the flow. Tunnelling between modes gives 59% of it, or 0.27 W/(m K), which is left out of the shares of the heat above. Our own correction for the longest sound waves, which phono3py's mesh samples poorly, gives 4% of the conductivity. In grains of 100 nm, whose walls scatter every phonon, it is 0.44 W/(m K), or 98% as much. That includes 0.27 W/(m K) of tunnelling, which was calculated again with the walls' scattering added to the modes' widths. Of the heat in those grains, tunnelling aside, half is carried below 41 cm⁻¹ and nine tenths below 95, and the lowest three branches carry 51%. With tunnelling, the conductivity within such a grain is 0.46 W/(m K) along a, 0.46 along b and 0.41 along c. Tunnelling isn't calculated again for the mean values without four-phonon scattering and with one isotope of each element, but is held at 0.27 W/(m K).", "By the fitted force constants, the lowest optical mode at Γ is 29 cm⁻¹, moving the atoms mostly perpendicular to c, with 66% of its kinetic energy on Sn, 17% on Ba and 17% on Te (15% on Te2); and the lowest mode of the waves that double the cell, at A, is 21 cm⁻¹, moving the atoms mostly perpendicular to c, with 87% of its kinetic energy on Sn and 13% on Te. Under 40 cm⁻¹ the fit can be off by tens of cm⁻¹, and can hide a weak instability. A mode can be low because its atoms are heavy, so these shares needn't show which atom is held most loosely.", "At 600 K its phonons are strongly damped. Heat then also shifts their frequencies, which is left out, and can change the value by a third or more.", "A separate calculation of its harmonic spectrum, by frozen waves, found no imaginary mode at its own wavevectors."]}, "run_times": {"this_property": ["Drawing of randomly displaced supercells: 1 s on 4 vCPUs (Intel Xeon).", "r²SCAN+rVV10 single point, 64 runs: from 8 s (30 atoms, 8 k-points) to 17 s (30 atoms, 20 k-points) on 16 vCPUs (AMD EPYC), summing to 12 min.", "r²SCAN+rVV10 single point, 64 runs: from 15 s (18 atoms, 2×2×2 k-mesh) to 29 s (18 atoms, 16 k-points) on 4 vCPUs (AMD EPYC), summing to 27 min.", "r²SCAN DFPT permittivity and Born charges with their ground state (6 atoms, 144 k-points, 576-point k-mesh for the density and further k-points of its own for the field's response): 67 s on 16 vCPUs (AMD EPYC).", "phono3py and FourPhonon, phonon Boltzmann transport with three-phonon scattering and randomly sampled four-phonon processes, after a fit of force constants to given forces (6 atoms, 2,023 three-phonon q-points): 3.2 min on 16 vCPUs (AMD EPYC).", "Together these used 6.1 vCPU-hours."]}}